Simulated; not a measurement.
{"formula": "FeTe2O5Br", "space_group": "P2_1/c", "property": "the elastic constants, and the bulk, shear and Young's moduli, in a hybrid", "method": {"name": "small strains in a hybrid, starting from the crystal as relaxed in r²SCAN0", "program": "dft", "run_in": "r²SCAN0", "as_run": ["The DFT code strained the relaxed crystal in r²SCAN0. Its stresses aren't corrected for its coarse k-mesh, since we make no such correction for a magnetic insulator."], "by_quantity": ["bulk modulus: r²SCAN0, Hill's mean"], "in_general": "The crystal is strained slightly along each independent direction, in the hybrid that relaxed it and its own magnetic order. Each cell's atoms are relaxed on a coarse k-mesh, and r²SCAN's change of stress on a fine one corrects for that, except in a magnetic or correlated insulator, or where a strain nearly closes r²SCAN's gap. The moduli are Hill's means at 0 K. The DFT code relaxes the crystal and each strained cell's atoms, and gives the stresses. Our own scripts combine them and fit the constants."}, "notes": ["The DFT code strained the relaxed crystal in r²SCAN0. Its stresses aren't corrected for its coarse k-mesh, since we make no such correction for a magnetic insulator."], "caution": "Some of these results are doubtful; see the notes after them.", "structure": {"cell": {"a": 13.508, "b": 6.587, "c": 14.357, "beta": 108.19}, "sites": [["Fe", "4e", 0.0605, 0.2033, 0.1442], ["Fe", "4e", 0.1161, 0.0023, 0.4763], ["Te", "4e", 0.1079, 0.6884, 0.212], ["Te", "4e", 0.1932, 0.5159, 0.519], ["Te", "4e", 0.2754, 0.2136, 0.3587], ["Te", "4e", 0.3592, 0.0332, 0.6365], ["Br", "4e", 0.3791, 0.6354, 0.7767], ["Br", "4e", 0.432, 0.7155, 0.0428], ["O", "4e", 0.0085, 0.2389, 0.2518], ["O", "4e", 0.0361, 0.5128, 0.1039], ["O", "4e", 0.088, 0.702, 0.4503], ["O", "4e", 0.0952, 0.5789, 0.636], ["O", "4e", 0.1105, 0.2132, 0.0206], ["O", "4e", 0.1856, 0.0204, 0.3807], ["O", "4e", 0.2041, 0.2308, 0.7272], ["O", "4e", 0.2053, 0.0551, 0.8936], ["O", "4e", 0.2271, 0.5846, 0.0911], ["O", "4e", 0.3307, 0.2363, 0.545]], "relaxed_in": "r²SCAN0", "starting_structure": "a measured one from the Crystallography Open Database"}, "values": {"bulk_modulus_in_GPa": 36, "shear_modulus_in_GPa": 19, "Young's_modulus_in_GPa": 49}, "notes_on_the_results": {"notes": ["Elastic constants in GPa (atoms relaxed under strains of about 1%, x along a and y in the plane of a and b): C₁₁ = 51.9, C₁₂ = 18.1, C₁₃ = 17.2, C₂₂ = 119, C₂₃ = 22.9, C₃₃ = 62.1, C₄₄ = 30.0, C₅₅ = 12.2, C₆₆ = 13.9, C₁₅ = 3.3, C₂₅ = −1.7, C₃₅ = −11.2, C₄₆ = −5.7.", "A polycrystal, by Hill's mean: bulk modulus 36.2 GPa, shear modulus 19.3 GPa, Young's modulus 49.3 GPa, Poisson's ratio 0.27. The crystal is so anisotropic that the mean is only a rough guide, since Reuss's and Voigt's bounds put the shear modulus between 15.8 and 22.8 GPa."]}, "run_times": {"this_calculation": ["r²SCAN0 relaxation in a fixed cell for the elastic constants, 9 runs (72 atoms, 2 k-points, spin-polarised): from 1.8 min (5 steps) to 7.5 min (9 steps) on 32 vCPUs, summing to 28 min."]}}